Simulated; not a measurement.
{"molecule": "Hf(NEtMe)3", "what": "The cross section and rate for the ionisation of tris(ethylmethylamido)hafnium by electrons, with its polarisability, in the gas", "formula": "C9H24HfN3", "ligands": {"NEtMe": "ethylmethylamido"}, "about": "Each species is calculated as one molecule in vacuum, in its lowest form found. Molecules are chosen to fill series, and some have never been made.", "series": ["The ions of M(NEtMe)3, in the gas", "The ions of HfX3, in the gas", "The ions of HfCl₃₋ₙ(NEtMe)ₙ, in the gas", "The ions of Hf(NMe2)₃₋ₙ(NEtMe)ₙ, in the gas", "The ions of Hf(NEtMe)ₙ, in the gas"], "method": {"structure": "The lowest form found of the neutral, a doublet, from starts that the learned potential OrbMol-v2 proposed. It was relaxed in ωB97X-D3(BJ), in PySCF.", "cross_section": "The binary-encounter-Bethe (BEB) model of Kim and Rudd (Phys. Rev. A 50, 3954), a formula with no fitted constant, on the binding and kinetic energies of Hartree–Fock orbitals from PySCF 2.15.1. Those are in def2-TZVP. The level with the largest share (99%) of the orbital that ωB97X-D3(BJ)'s ion lacks is moved to ωB97M-V's vertical ionisation energy, as is any that lies above that, and the others keep Hartree–Fock's energies, which are often too deep. The rates depend strongly on those levels, so they're rougher than the peak. It's the total over all the ions that a collision gives, but leaves out excitation followed by autoionisation. Orbitals of like energies are listed together. Atoms beyond Ne have that basis uncontracted, and SBKJC core potentials, after Huo and Kim (Chem. Phys. Lett. 319, 576). Ionisation from those cores is left out.", "on_G₀W₀'s_levels": "The same sum, on ωB97X-D3(BJ)'s orbitals in that basis, with their binding energies from PySCF's G₀W₀ (density-fitted, by analytic continuation), and with no level moved. Each estimates a band of the photoelectron spectrum, without spin–orbit coupling, though beyond about 20 eV a real band often breaks up into satellites. Levels that DFT puts deeper than 40 eV only keep DFT's energies, and are marked so. A level's make-up is Löwdin's, in the free atoms' orbitals. Each spin has levels of its own, which only roughly stand for the ion's multiplets.", "dipole_and_polarisability": "ωB97M-V without its VV10 term, in PySCF, with all electrons in x2c-TZVPPall and diffuse functions. The polarisability is the electronic part alone, from the dipole in small static fields."}, "checks_against_measurements": ["On 1 measured peak cross section of a transition metal's compound, BEB on Hartree–Fock's levels is off by 0.30 Å² (2.0%), but that is too few to judge. BEB on G₀W₀'s levels is off by 9.7%.", "The rates, and the cross sections away from the peak, aren't checked.", "On 23 measured first photoelectron bands of transition metals' compounds (mostly closed shells), G₀W₀ is off by a mean of 0.25 eV (2.6%) and at most 0.7 eV, which passes the limit of 5% that was set beforehand. Their deeper levels aren't checked.", "On 16 measured polarisabilities (of hydrides, halides, three metallocenes and OsO4), ωB97M-V is off by a mean of 0.31 Å³ (3.6%), which passes the limit of 6% that was set beforehand, as do its trends. It had no case like this one, so this counts as unchecked."], "vertical_ionisation_energy_eV": {"ωB97M-V": 5.3, "PBE0-D3(BJ)": 5.31, "r²SCAN-D4": 5.33, "B2GP-PLYP-D3(BJ)": 5.22}, "Hartree–Fock_orbitals_[binding_eV,kinetic_eV,electrons]": [[6.3, 20.5, 1, "moved to the ionisation energy"], [9.0, 39.7, 2], [9.3, 38.7, 3], [9.4, 38.9, 1], [12.1, 42.2, 4], [12.4, 39.7, 2], [13.3, 33.0, 8], [13.4, 29.7, 2], [13.4, 36.8, 2], [14.2, 30.4, 6], [15.4, 26.7, 6], [16.2, 30.2, 4], [16.7, 30.6, 8], [17.2, 25.1, 6], [21.6, 37.2, 6], [24.0, 38.1, 6], [27.3, 36.7, 6], [31.8, 46.2, 6], [43.7, 43.1, 3], [44.3, 42.7, 3], [80.5, 33.1, 2], [305.8, 436.0, 18], [422.2, 601.9, 6]], "BEB_cross_section_Å²": {"8 eV": 1.05, "10 eV": 1.98, "12 eV": 3.29, "15 eV": 6.26, "20 eV": 13.5, "30 eV": 24.5, "50 eV": 33.7, "70 eV": 35.7, "100 eV": 34.7, "200 eV": 27.5, "500 eV": 16.1, "1000 eV": 9.77}, "its_peak": {"eV": 74, "Å²": 35.7}, "BEB_rate_coefficient_for_Maxwellian_electrons_m³_per_s": {"kT = 2 eV": {"value": 2.9e-15, "with_the_methods'_highest_and_lowest_ionisation_energies": [2.8e-15, 3e-15]}, "kT = 3 eV": {"value": 1.3e-14, "with_the_methods'_highest_and_lowest_ionisation_energies": [1.2e-14, 1.3e-14]}, "kT = 5 eV": {"value": 5.8e-14, "with_the_methods'_highest_and_lowest_ionisation_energies": [5.7e-14, 5.8e-14]}, "kT = 10 eV": {"value": 2.6e-13, "with_the_methods'_highest_and_lowest_ionisation_energies": [2.6e-13, 2.6e-13]}}, "on_G₀W₀'s_levels": {"G₀W₀_levels_[binding_eV,kinetic_eV,electrons,make-up]": [[5.4, 22.0, 1, "50% Hf 5d, 32% Hf 6s"], [7.9, 40.6, 2, "70% N 2p"], [8.3, 39.5, 4, "63% N 2p"], [10.8, 43.8, 4, "43% N 2p, 24% C 2p"], [11.2, 40.9, 2, "42% N 2p, 24% C 2p"], [12.4, 37.0, 6, "62% C 2p, 23% H 1s"], [12.5, 30.6, 6, "53% C 2p, 42% H 1s"], [13.3, 31.1, 6, "53% C 2p, 36% H 1s"], [14.3, 27.2, 6, "59% C 2p, 32% H 1s"], [14.9, 30.4, 4, "57% C 2p, 22% H 1s"], [15.3, 31.1, 8, "54% C 2p, 20% H 1s"], [15.8, 25.7, 6, "56% C 2p, 24% H 1s"], [19.1, 38.1, 6, "30% H 1s, 28% C 2p"], [21.2, 39.2, 6, "39% C 2s, 33% H 1s"], [23.8, 37.7, 6, "53% C 2s, 26% H 1s"], [26.9, 46.7, 6, "38% N 2s, 30% C 2s"], [39.0, 43.0, 5, "97% Hf 5p"], [40.1, 42.6, 1, "95% Hf 5p", "DFT's"], [72.0, 33.5, 2, "97% Hf 5s", "DFT's"], [279.8, 435.5, 18, "99% C 1s", "DFT's"], [391.2, 601.4, 6, "100% N 1s", "DFT's"]], "BEB_cross_section_Å²": {"8 eV": 0.923, "10 eV": 2.52, "12 eV": 4.31, "15 eV": 8.55, "20 eV": 17.5, "30 eV": 30.0, "50 eV": 39.6, "70 eV": 41.3, "100 eV": 39.8, "200 eV": 31.1, "500 eV": 18.1, "1000 eV": 10.9}, "its_peak": {"eV": 70, "Å²": 41.3}, "BEB_rate_coefficient_for_Maxwellian_electrons_m³_per_s": {"kT = 2 eV": 3.3e-15, "kT = 3 eV": 1.6e-14, "kT = 5 eV": 7.3e-14, "kT = 10 eV": 3.2e-13}, "agreement": "Its first level, at 5.44 eV, is 3% above ωB97M-V's vertical ionisation energy without its spin–orbit shift. Its peak is 16% above that on Hartree–Fock's levels, and its rate at kT = 3 eV is 25% above theirs."}, "in_ωB97M-V": {"dipole_moment_D": 0.67, "mean_polarisability_Å³": 29.2}, "atoms_in_ωB97X-D3(BJ)_Å": "Hf 0.000 0.000 0.000; C -1.722 -0.589 2.579; C -2.657 0.077 1.575; N -2.003 0.324 0.303; C -2.897 0.930 -0.664; H -2.238 -0.796 3.528; H -1.346 -1.551 2.187; H -0.852 0.048 2.810; H -3.039 1.028 2.004; H -3.549 -0.566 1.425; H -3.297 1.898 -0.302; H -2.371 1.128 -1.611; H -3.766 0.280 -0.888; C 2.184 2.044 -1.925; C 1.299 1.138 -2.769; N 0.444 0.294 -1.962; C -0.417 -0.564 -2.760; H 2.857 1.453 -1.285; H 2.802 2.691 -2.566; H 1.578 2.686 -1.266; H 0.678 1.758 -3.449; H 1.934 0.513 -3.429; H 0.157 -1.273 -3.385; H -1.071 -1.180 -2.108; H -1.083 0.018 -3.428; C -0.039 2.946 1.901; C 1.247 2.151 2.090; N 1.273 0.964 1.266; C 2.538 0.255 1.303; H -0.162 3.242 0.846; H -0.923 2.353 2.183; H -0.031 3.859 2.516; H 2.115 2.796 1.840; H 1.368 1.886 3.162; H 3.385 0.893 0.980; H 2.513 -0.621 0.620; H 2.779 -0.145 2.307", "run_times": ["ωB97X-D3(BJ) relaxations of a neutral species, with its vibrations, and its single points in four functionals and with spin–orbit coupling, and its ions at that structure, its Hartree–Fock orbitals and its dipole in small fields, in PySCF (37 atoms): 8,587 s on 16 vCPUs (AMD EPYC).", "ωB97X-D3(BJ) single points of a neutral and its cation, with the neutral's Hartree–Fock orbitals and G0W0 levels, in PySCF (37 atoms): 1,497 s on 32 vCPUs (Intel Xeon)."]}